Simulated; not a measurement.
{"formula": "MnCoAs2", "space_group": "Pmc2_1", "property": "magnetic moments under pressure", "method": {"name": "r²SCAN, from cells of slightly less and more volume with the shape and atoms relaxed, at 0 K", "program": "dft", "known_error": "In our tests of r²SCAN on three strongly magnetic metals, the net moment's fall with pressure was within 12% of the measured one in two of them, but three times too small in YFe₂, and in 29 crystals whose d ln m/d ln V was 1 or more, another meta-GGA found no magnetic order in half, and typically differed by a factor of two in the rest."}, "notes": ["The remaining notes are on the crystal's structure and ground state.", "r²SCAN puts the magnetic metals Cr, Fe and Co too low in energy beside many of their compounds, so one that has been made can seem unstable, most of all where that element is among its competing phases.", "r²SCAN can give a metal moments that are too large, or that the real one lacks, and can choose the wrong order."], "structure": {"cell": {"a": 3.57, "b": 6.181, "c": 5.337}, "sites": [["Mn", "2a", 0, 0.0363, 0], ["Co", "2b", 0.5, 0.4706, 0.0101], ["As", "2a", 0, 0.3471, 0.2889], ["As", "2b", 0.5, 0.1833, 0.7165]], "relaxed_in": "r²SCAN", "starting_structure": "a calculated one from the Open Quantum Materials Database"}, "values": {"log_moment_slope_with_log_volume": 1.53, "hydrostatic_bulk_modulus_GPa": 86.8}, "ground_state": {"method": "r²SCAN", "program": "dft", "energy_above_hull_meV_per_atom": 83, "magnetic_order": "antiferromagnetic"}, "notes_on_the_results": {"notes": ["With 2% less and more volume (steps of 0.02 in ln V), and the shape and atoms relaxed, in the same magnetic order, the pressure changes by +1.82 and −1.66 GPa, which is a bulk modulus of 86.8 GPa. Each 1% of volume changes a by 0.37%, b by 0.40% and c by 0.24%.", "The integral of the spin density's size, which is 1.12 μB per atom, changes by −3.12% when squeezed and by +3.01% when stretched, so d ln m/d ln V is 1.53."]}, "run_times": {"this_property": ["r²SCAN relaxation in a fixed cell, 7 runs (16 atoms, 378 k-points, spin-polarised): from 59 s (2 steps) to 1.9 min (4 steps) on 16 vCPUs (AMD EPYC), summing to 10 min."]}}